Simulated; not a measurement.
{"formula": "BiSe2", "space_group": "C2/m", "property": "band gap under pressure", "method": {"name": "r²SCAN+rVV10, from cells of slightly less and more volume with the shape and atoms relaxed, at 0 K", "program": "dft", "known_error": "In our tests of r²SCAN on nine mostly stiff crystals without moments, the gap's dE/d ln V was on average 1.0 eV from the measured one and its dE/dP 7 meV per GPa, though a soft crystal's error per GPa can be many times that."}, "notes": ["Its molecules, chains or layers are only weakly bound to one another, so the modulus, and any slope per GPa, is rough.", "The remaining notes are on the crystal's structure and ground state.", "The ground state's two gaps alone don't show whether spin–orbit coupling has inverted the bands.", "Without spin–orbit coupling, the gap in r²SCAN+rVV10 of a compound of Pb, Bi or Po can be far wider than the real one, as it is in PbTe and Bi₂Te₃."], "caution": "Some of these results are doubtful; see the notes after them.", "structure": {"cell": {"a": 14.733, "b": 4.197, "c": 5.698, "beta": 108.32}, "sites": [["Bi", "4i", 0.1441, 0, 0.2386], ["Se", "4i", 0.2165, 0, 0.7373], ["Se", "4i", 0.4946, 0, 0.7031]], "relaxed_in": "r²SCAN+rVV10", "starting_structure": "a calculated one from the Alexandria database"}, "values": {"gap_slope_with_pressure_meV_per_GPa": -82.1, "gap_slope_with_log_volume_eV": 2.35, "least_direct_gap_slope_with_log_volume_eV": 3.31, "hydrostatic_bulk_modulus_GPa": 28.7}, "ground_state": {"method": "r²SCAN+rVV10", "program": "dft", "energy_above_hull_meV_per_atom": 40, "band_gap_eV": 0.45, "band_gap_with_spin_orbit_eV": 0.39, "magnetic_order": "none"}, "notes_on_the_results": {"notes": ["With 2% less and more volume (steps of 0.02 in ln V), and the shape and atoms relaxed, the pressure changes by +0.61 and −0.53 GPa, which is a bulk modulus of 28.7 GPa. Each 1% of volume changes a by 0.32%, b by 0.26% and c by 0.23%, and the angles too.", "The r²SCAN+rVV10 gap changes by −44 meV when squeezed and by +50 meV when stretched, so dE/d ln V is 2.35 eV and dE/dP is −82.1 meV per GPa.", "The least direct gap changes by −64 meV when squeezed and by +68 meV when stretched, so its dE/d ln V is 3.31 eV and its dE/dP is −115.3 meV per GPa.", "Spin–orbit coupling may invert the bands, and these values, which leave it out, could then be far off.", "The remaining notes are on the crystal's structure and ground state.", "The crystal's relaxation began in space group P-1 with 6 atoms in the primitive cell, and ended within 0.03 Å of the higher symmetry of space group C2/m.", "Another structure of this formula, one from the Materials Project in space group C2/m too but with its atoms arranged differently, lies 25 meV per atom below the crystal."]}, "run_times": {"this_property": ["r²SCAN+rVV10 relaxation in a fixed cell, 11 runs (6 atoms, 270 k-points): from 9 s (1 step) to 32 s (7 steps) on 16 vCPUs (AMD EPYC), summing to 3.9 min.", "r²SCAN+rVV10 single point with band energies, 3 runs (6 atoms, 144 k-points, bands at 98 k-points): 6 to 8 s each on 16 vCPUs (AMD EPYC), summing to 22 s.", "Together these used 68 vCPU-minutes."]}}